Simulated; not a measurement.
{"series": "CHCHCHCO*, on the clean faces of conductors", "what_changes": "the face", "about": "These values are gathered from the members' own records, and the series may have further members that aren't given here. A pair of members is compared in the methods that have both. The methods disagree on it if two put it in opposite orders, each by more than any stated margin, and it's otherwise too close to tell if one is within that margin. Signs are counted likewise. A percentage is null where the mean size is within the margin. Agreement between methods doesn't show that they're right.", "quantities": [{"quantity": "the energy of 4 CH4(g) + H2O(g) → CHCHCHCO* + 7.5 H2(g), in eV", "methods_and_checks": ["Plane-wave PAW DFT. rev-vdW-DF2 made the structures and vibrations, from starts that learned potentials proposed, and r²SCAN+rVV10, optB88-vdW and RPBE are single points on those structures. optB88-vdW is close kin to rev-vdW-DF2, so their agreement shows little, and RPBE has no dispersion, so it binds large fragments too weakly. A star marks what is adsorbed. Each fragment is alone in its cell on a clean face, where a film that grows is crowded and rough. Energies are electronic, with no zero-point energy unless they say so. Against 9 binding energies of H, O and small molecules on Ru, Rh and Ir, derived from measurements, the mean absolute error was 0.33 eV (29% of the mean size) in rev-vdW-DF2, 0.49 (43%) in r²SCAN+rVV10, 0.33 (29%) in optB88-vdW and 0.29 (25%) in RPBE. In rev-vdW-DF2, all of them were too strong. RPBE's error is mostly that of NH₃ and two alkanes, which it binds too weakly or not at all. In rev-vdW-DF2, 7 differences between them of over 0.2 eV (0.61 on average) were 25% off, and 100% had the right sign. So rev-vdW-DF2 missed our pass mark (0.2 eV and 25%, with differences under 50% off and 85% right in sign). Trends between faces are barely tested. No measured case had a halogen, a precursor or a large ligand, or was on Mo or a compound."], "members": [{"member": "Cu(111)", "rev-vdW-DF2": 6.38, "r²SCAN+rVV10": 6.69, "optB88-vdW": 6.3, "RPBE": 7.91}, {"member": "Rh(111)", "rev-vdW-DF2": 3.96, "r²SCAN+rVV10": 4.29, "optB88-vdW": 4.08, "RPBE": 5.82}, {"member": "Rh(211)", "rev-vdW-DF2": 3.7, "r²SCAN+rVV10": 4.0, "optB88-vdW": 3.75, "RPBE": 5.62}, {"member": "Ru(0001)", "rev-vdW-DF2": 3.33, "r²SCAN+rVV10": 3.72, "optB88-vdW": 3.47, "RPBE": 5.2}], "agreement": {"margin": 0.05, "all methods but RPBE": {"on_each_member's_sign": {"agree": 4, "disagree": 0}, "on_each_pair's_order": {"agree": 6, "disagree": 0}}, "all methods": {"on_each_member's_sign": {"agree": 4, "disagree": 0}, "on_each_pair's_order": {"agree": 6, "disagree": 0}}, "r²SCAN+rVV10 against rev-vdW-DF2": {"on_each_member's_sign": {"agree": 4, "disagree": 0}, "on_each_pair's_order": {"agree": 6, "disagree": 0}, "mean_difference": 0.333, "mean_absolute_difference_as_percent_of_the_mean_size": 7.7, "mean_absolute_difference_in_changes_between_members_as_percent_of_their_mean_size": 3.1}, "optB88-vdW against rev-vdW-DF2": {"on_each_member's_sign": {"agree": 4, "disagree": 0}, "on_each_pair's_order": {"agree": 6, "disagree": 0}, "mean_difference": 0.0575, "mean_absolute_difference_as_percent_of_the_mean_size": 2.2, "mean_absolute_difference_in_changes_between_members_as_percent_of_their_mean_size": 7.8}, "RPBE against rev-vdW-DF2": {"on_each_member's_sign": {"agree": 4, "disagree": 0}, "on_each_pair's_order": {"agree": 6, "disagree": 0}, "mean_difference": 1.8, "mean_absolute_difference_as_percent_of_the_mean_size": 41.3, "mean_absolute_difference_in_changes_between_members_as_percent_of_their_mean_size": 12.5}}}]}